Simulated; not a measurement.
{"formula": "Sr2CaTaO6", "space_group": "P2_1/c", "property": "dielectric response", "method": {"name": "PBEsol perturbation theory, at 0 K", "program": "dft", "known_error": "In our tests of PBEsol on magnetic insulators, nearly all with a U, the electronic permittivity was typically 17% above the measured one (17 crystals, whose mean errors ran from 5 to 40%), and the static one typically 15% off, mostly too high, and at worst by about 43% (19, many measured at room temperature)."}, "notes": ["HSE06, or a U, can also open a gap in a crystal that is really a metal, and an insulator's response then doesn't apply to it.", "The remaining notes are on the crystal's structure and ground state.", "r²SCAN can give a metal moments that are too large, or that the real one lacks, and can choose the wrong order."], "caution": "Some of these results are doubtful; see the notes after them.", "structure": {"cell": {"a": 5.807, "b": 5.98, "c": 10.072, "beta": 124.85}, "sites": [["Sr", "4e", 0.2315, 0.0479, 0.7459], ["Ca", "2a", 0, 0, 0], ["Ta", "2d", 0.5, 0, 0.5], ["O", "4e", 0.1834, 0.1902, 0.4568], ["O", "4e", 0.2594, 0.7308, 0.4461], ["O", "4e", 0.3623, 0.0336, 0.2696]], "relaxed_in": "r²SCAN", "starting_structure": "a calculated one from the Alexandria database"}, "values": {"static_permittivity": null, "electronic_permittivity": null, "ionic_permittivity": null, "refractive_index": null, "principal_refractive_indices": null, "birefringence": null, "reflectance_below_the_gap": null, "electronic_polarisability_Å3_per_formula_unit": null, "static_permittivity_tensor": null, "electronic_permittivity_tensor": null, "born_charges_e": null, "infrared_active_frequencies_cm-1": null, "permittivity_that_each_adds": null, "other_optical_frequencies_cm-1": null, "highest_polar_longitudinal_frequency_cm-1": null}, "ground_state": {"method": "r²SCAN", "program": "dft", "energy_above_hull_meV_per_atom": 89, "magnetic_order": "ferromagnetic", "kind_of_order_is_decided_in_this_method": false}, "notes_on_the_results": {"notes": ["No permittivity is given. In r²SCAN the gap is under 0.3 eV, so the crystal was relaxed again in PBEsol. These results are for that crystal, and the structure that is given is the one from which it began. The new cell is 1.7% smaller. In PBEsol the crystal has no gap, so it screens a steady field completely.", "The crystal has no gap in r²SCAN, and a separate run found one of 0.37 eV in HSE06. That gap is without spin–orbit coupling, which could narrow or close it.", "The remaining notes are on the crystal's structure and ground state.", "The magnetic order is undecided, since the lowest states are too close to rank with confidence.", "The crystal's carriers and moments are those of holes in its anions' p bands. A functional without exact exchange spreads such holes too far, and so can a hybrid on the same symmetric structure. A real crystal would probably trap them, on single anions or in bonds between two, and not be a magnetic metal."]}, "run_times": {"this_property": ["PBEsol single point (20 atoms, 36 k-points, spin-polarised): 20 s on 4 vCPUs (Intel Xeon).", "PBEsol single point (20 atoms, 300 k-points, spin-polarised): 43 s on 16 vCPUs (Intel Xeon).", "PBEsol relaxation (20 atoms, 140 k-points, spin-polarised, 6 steps): 34 s on 16 vCPUs (Intel Xeon).", "PBEsol single point with band energies, 2 runs (20 atoms, 300 k-points, spin-polarised): 45 s (bands at 21 k-points) and 57 s (bands at 241 k-points) on 16 vCPUs (Intel Xeon).", "Together these used 49 vCPU-minutes."]}}